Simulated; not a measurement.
{"formula": "SrCaTi2Ge2O10", "space_group": "P2_1", "property": "band gap under pressure", "method": {"name": "r²SCAN, from cells of slightly less and more volume with the shape and atoms relaxed, at 0 K", "program": "dft", "known_error": "In our tests of r²SCAN on nine mostly stiff crystals without moments, the gap's dE/d ln V was on average 1.0 eV from the measured one and its dE/dP 7 meV per GPa, though a soft crystal's error per GPa can be many times that."}, "notes": ["The remaining notes are on the crystal's structure and ground state.", "In a wide-gap oxide of Ti, V, Nb, Ta, Mo or W, the gap in r²SCAN is typically 0 to 15% below the measured edge of absorption, by our tests."], "caution": "Some of these results are doubtful; see the notes after them.", "values": {"gap_slope_with_pressure_meV_per_GPa": -13.6, "gap_slope_with_log_volume_eV": 1.49, "least_direct_gap_slope_with_log_volume_eV": null, "hydrostatic_bulk_modulus_GPa": 109}, "structure": {"cell": {"a": 6.735, "b": 8.977, "c": 7.19, "beta": 113.66}, "sites": [["Sr", "2a", 0.248, 0, 0.0056], ["Ca", "2a", 0.2493, 0.3458, 0.5018], ["Ti", "2a", 0.2441, 0.6729, 0.7568], ["Ti", "2a", 0.2561, 0.6686, 0.2636], ["Ge", "2a", 0.2511, 0.356, 0.001], ["Ge", "2a", 0.2507, 0.9876, 0.5023], ["O", "2a", 0.05, 0.2383, 0.8344], ["O", "2a", 0.0655, 0.1117, 0.3301], ["O", "2a", 0.1388, 0.8773, 0.6378], ["O", "2a", 0.1596, 0.4618, 0.1558], ["O", "2a", 0.25, 0.604, 0.5], ["O", "2a", 0.2499, 0.7288, 0.9998], ["O", "2a", 0.3424, 0.4627, 0.8467], ["O", "2a", 0.3625, 0.876, 0.3674], ["O", "2a", 0.4363, 0.1136, 0.6704], ["O", "2a", 0.4502, 0.2372, 0.167]], "relaxed_in": "r²SCAN", "starting_structure": "a calculated one from the Materials Project"}, "ground_state": {"method": "r²SCAN", "program": "dft", "energy_above_hull_meV_per_atom": 0, "band_gap_eV": 3.32, "magnetic_order": "none"}, "notes_on_the_results": {"notes": ["With 2% less and more volume (steps of 0.02 in ln V), and the shape and atoms relaxed, the pressure changes by +2.30 and −2.08 GPa, which is a bulk modulus of 109 GPa. Each 1% of volume changes a by 0.48%, b by 0.19% and c by 0.48%, and the angles too.", "The r²SCAN gap changes by −33 meV when squeezed and by +27 meV when stretched, so dE/d ln V is 1.49 eV and dE/dP is −13.6 meV per GPa.", "The least direct gap changes by −39 meV when squeezed and by +25 meV when stretched. Those make no single slope. The squeezed side alone gives a dE/d ln V of 1.95 eV and the stretched side 1.27, and neither counts as a result."]}, "run_times": {"this_property": ["r²SCAN relaxation in a fixed cell, 7 runs (32 atoms, 120 k-points): from 43 s (1 step) to 2.7 min (7 steps) on 16 vCPUs, summing to 12 min.", "r²SCAN single point with band energies, 3 runs (32 atoms, 24 k-points, bands at 36 k-points): 17 to 23 s each on 16 vCPUs (AMD EPYC), summing to 60 s.", "Together these used 3.6 vCPU-hours."]}}